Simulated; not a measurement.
{"series": "1.58 guests per nm² at the asymmetric 35.4° boundary (1 -4 1)/(-11 -4 5) (Σ27) of Mo (bcc)", "what_changes": "the guest", "about": "These values are gathered from the members' own records, and the series may have further members that aren't given here. A pair of members is compared in the methods that have both. The methods disagree on it if two put it in opposite orders, each by more than any stated margin, and it's otherwise too close to tell if one is within that margin. Signs are counted likewise. A percentage is null where the mean size is within the margin. Agreement between methods doesn't show that they're right.", "quantities": [{"quantity": "the added specific resistance at 300 K, in fΩ m²", "methods_and_checks": ["Plane-wave DFT, of one flat boundary in a small repeat, which r²SCAN relaxed from learned potentials' proposals. Clean, it has about 0.94 fΩ m² in r²SCAN. A resistance is from the Landauer transmission, and leaves out the perfect crystals' ballistic one. We found no usable measurement of what a known amount of an impurity adds to a boundary's resistance. On elemental metals' clean boundaries this method missed its lab check, as in earlier studies, since real polycrystals resisted up to several times as much. These energies haven't been compared with measurements."], "members": [{"member": "C", "note": "The host has changed its form, which the added resistance includes. With the guests taken out again, r²SCAN relaxes it to 0.07 eV a repeat above the clean form, where it has 0.936 fΩ m² against the clean form's 0.944.", "r²SCAN": 0.036, "PBEsol": 0.026, "LAK": 0.044}, {"member": "O", "note": "The host has changed its form, which the added resistance includes. With the guests taken out again, r²SCAN relaxes it to 0.62 eV a repeat above the clean form, where it has 0.967 fΩ m² against the clean form's 0.944.", "r²SCAN": 0.109, "PBEsol": 0.103, "LAK": 0.108}], "agreement": {"margin": 0.01, "all methods": {"on_each_member's_sign": {"agree": 2, "disagree": 0}, "on_each_pair's_order": {"agree": 1, "disagree": 0}}, "PBEsol against r²SCAN": {"on_each_member's_sign": {"agree": 2, "disagree": 0}, "on_each_pair's_order": {"agree": 1, "disagree": 0}, "mean_difference": -0.008, "mean_absolute_difference_as_percent_of_the_mean_size": 11.0, "mean_absolute_difference_in_changes_between_members_as_percent_of_their_mean_size": 5.5}, "LAK against r²SCAN": {"on_each_member's_sign": {"agree": 2, "disagree": 0}, "on_each_pair's_order": {"agree": 1, "disagree": 0}, "mean_difference": 0.0035, "mean_absolute_difference_as_percent_of_the_mean_size": 6.2, "mean_absolute_difference_in_changes_between_members_as_percent_of_their_mean_size": 12.3}}}, {"quantity": "the segregation energy from the bulk, in eV for each guest, which favours the boundary if negative", "methods_and_checks": ["Plane-wave DFT, of one flat boundary in a small repeat, which r²SCAN relaxed from learned potentials' proposals. Clean, it has about 0.94 fΩ m² in r²SCAN. A resistance is from the Landauer transmission, and leaves out the perfect crystals' ballistic one. We found no usable measurement of what a known amount of an impurity adds to a boundary's resistance. On elemental metals' clean boundaries this method missed its lab check, as in earlier studies, since real polycrystals resisted up to several times as much. These energies haven't been compared with measurements."], "members": [{"member": "C", "note": "The host has changed its form, which the added resistance includes. With the guests taken out again, r²SCAN relaxes it to 0.07 eV a repeat above the clean form, where it has 0.936 fΩ m² against the clean form's 0.944.", "r²SCAN": -2.84, "PBEsol": -2.84, "RPBE": -2.59}, {"member": "O", "note": "The host has changed its form, which the added resistance includes. With the guests taken out again, r²SCAN relaxes it to 0.62 eV a repeat above the clean form, where it has 0.967 fΩ m² against the clean form's 0.944.", "r²SCAN": -2.63, "PBEsol": -2.6, "RPBE": -2.55}], "agreement": {"margin": 0.1, "all methods": {"on_each_member's_sign": {"agree": 2, "disagree": 0}, "on_each_pair's_order": {"agree": 0, "disagree": 0, "too_close_to_tell": 1}}, "PBEsol against r²SCAN": {"on_each_member's_sign": {"agree": 2, "disagree": 0}, "on_each_pair's_order": {"agree": 1, "disagree": 0}, "mean_difference": 0.015, "mean_absolute_difference_as_percent_of_the_mean_size": 0.5, "mean_absolute_difference_in_changes_between_members_as_percent_of_their_mean_size": 14.3}, "RPBE against r²SCAN": {"on_each_member's_sign": {"agree": 2, "disagree": 0}, "on_each_pair's_order": {"agree": 0, "disagree": 0, "too_close_to_tell": 1}, "mean_difference": 0.165, "mean_absolute_difference_as_percent_of_the_mean_size": 6.0, "mean_absolute_difference_in_changes_between_members_as_percent_of_their_mean_size": 81.0}}}]}